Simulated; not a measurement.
{"formula": "NiCu3Zn4", "space_group": "P4/mmm", "property": "relaxed structure and formation energy", "method": {"name": "r²SCAN", "program": "dft", "known_error": "On magnetic metals in our tests, it missed measured formation enthalpies by 0.08 eV per atom and volumes by 2% on average. Its competing phases and elements may have used any of our builds. Put on one zero, their energies agreed within 0.13 meV per atom in nine of ten, but about one magnetic run in fifty ended in another state."}, "notes": ["The hull is built from a list of measured and predicted phases of these elements, in the same method. Most of those were relaxed by a learned potential and then loosely by DFT, which in a few left the potential's cell as it was.", "In our tests the cohesive energies of 22 transition metals missed by 0.4 eV per atom on average, and a compound carries its elements' errors in proportion.", "The states at the Fermi level are averaged over about 0.1 eV.", "A label such as Cu1 counts that element's sites, in the structure's order.", "The formation energy is relative to ferromagnetic fcc Ni, fcc Cu and hcp Zn.", "Our list of phases has no other structure of this formula, so none was compared."], "caution": "Some of these results are doubtful; see the notes after them.", "structure": {"cell": {"a": 2.69, "c": 13.529}, "sites": [["Ni", "1a", 0, 0, 0], ["Cu", "1b", 0, 0, 0.5], ["Cu", "2g", 0, 0, 0.2456], ["Zn", "2h", 0.5, 0.5, 0.118], ["Zn", "2h", 0.5, 0.5, 0.3726]], "relaxed_in": "r²SCAN", "before_relaxation": {"source": "a calculated one from the Alexandria database", "space_group": "P4/mmm", "cell": {"a": 2.846, "c": 12.662}, "sites": [["Ni", "1a", 0, 0, 0], ["Cu", "1b", 0, 0, 0.5], ["Cu", "2g", 0, 0, 0.2453], ["Zn", "2h", 0.5, 0.5, 0.1184], ["Zn", "2h", 0.5, 0.5, 0.3726]]}}, "values": {"formation_energy_eV_per_atom": -0.137, "energy_above_hull_meV_per_atom": 9, "cohesive_energy_eV_per_atom": 2.91, "band_gap_eV": 0.0, "states_at_fermi_level_per_eV_per_atom": 0.3, "unenhanced_sommerfeld_coefficient_mJ_per_K2_per_mol_of_atoms": 0.7, "density_g_per_cm3": 8.66, "volume_Å3_per_atom": 12.24, "magnetic_order": "ferromagnetic", "kind_of_order_is_decided_in_this_method": false, "dimensions_of_bonding": 3, "is_polar": false, "nearest_neighbours_Å": {"Ni–Zn": 2.48, "Cu–Zn": 2.56}, "neighbours": {"Ni": "8 Zn at 2.48 Å and 4 Ni at 2.69 Å [cuboctahedron]", "Cu1": "8 Zn at 2.57 Å and 4 Cu at 2.69 Å [cuboctahedron]", "Cu2": "8 Zn (4 at 2.56 and 4 at 2.57 Å) and 4 Cu at 2.69 Å [cuboctahedron]", "Zn1": "4 Ni at 2.48 Å, 4 Cu at 2.57 Å and 4 Zn at 2.69 Å [cuboctahedron]", "Zn2": "8 Cu (4 at 2.56 and 4 at 2.57 Å) and 4 Zn at 2.69 Å [cuboctahedron]"}, "shortest_distances_of_other_pairs_Å": {"Ni–Cu": 3.32}, "lowest_mixture_of_other_formulas": [{"formula": "Cu5Zn8", "space_group": "I-43m", "share_of_atoms": 0.513, "formation_energy_eV_per_atom": -0.126, "structure_is_from": "the Materials Project"}, {"formula": "NiZn", "space_group": "P4/mmm", "share_of_atoms": 0.25, "formation_energy_eV_per_atom": -0.254, "structure_is_from": "the Materials Project"}, {"formula": "Cu3Zn", "space_group": "Pm-3m", "share_of_atoms": 0.237, "formation_energy_eV_per_atom": -0.076, "structure_is_by_analogy": true}], "energy_above_that_mixture_meV_per_atom": 9}, "notes_on_the_results": {"notes": ["DFT reaches this structure both by itself and after a learned potential has taken the relaxation's first steps. No distortion of lower symmetry was looked for, except any that an order of spins or orbitals brings, so the crystal may be unstable against one.", "The magnetic order is undecided, since the lowest states are too close to rank with confidence. DFT often gives a metal weak moments that the real one lacks, so this one's may not be real."]}, "run_times": {"relaxation_and_ground_state": ["The learned potential PET-OMat, first guess at the structure, which DFT may not use (8 atoms): 9 s on 4 vCPUs (AMD EPYC).", "r²SCAN single point, 10 runs: from 6 s (8 atoms, 324 k-points, light settings) to 23 s (8 atoms, 900 k-points, spin-polarised) on 4 vCPUs (AMD EPYC), summing to 2.5 min.", "r²SCAN single point, 3 runs (16 atoms, spin-polarised): from 24 s (200 k-points, light settings) to 26 s (450 k-points) on 16 vCPUs (AMD EPYC), summing to 76 s.", "r²SCAN relaxation (8 atoms, 392 k-points, spin-polarised, 5 steps): 11 s on 16 vCPUs (AMD EPYC).", "r²SCAN relaxation, 2 runs (8 atoms, 196 k-points, spin-polarised, 7 steps): 26 to 28 s each on 4 vCPUs (AMD EPYC).", "r²SCAN single point with band energies (8 atoms, 900 k-points, bands at 238 k-points, spin-polarised): 17 s on 16 vCPUs (AMD EPYC).", "Together these used 42 vCPU-minutes."]}}